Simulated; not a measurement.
{"formula": "LiH2PO3", "space_group": "Pna2_1", "property": "piezoelectric response", "method": {"name": "r²SCAN, from the Berry phases and stresses of strained cells, the Born charges and the vibrations at Γ, at 0 K", "program": "dft", "known_error": "In our tests of r²SCAN on three crystals like wurtzite, d₃₃ was 2 to 20% from the measured one, and a soft crystal's coefficients, or those whose electrons' and atoms' parts largely cancel, can be much further off."}, "notes": ["The H nuclei's zero-point motion is left out, and can change the response greatly where a hydrogen bond is short or a group of atoms turns easily.", "The coefficients are the independent ones of one domain, in Voigt's notation, with x along a and y in the plane of a and b. e is for a held strain, and d for a free crystal. Both change sign in the inverted crystal.", "The remaining notes are on the crystal's structure and ground state.", "The gap in r²SCAN is typically 20 to 30% too narrow, by our tests."], "values": {"largest_longitudinal_e_C_per_m2": 0.08, "largest_longitudinal_d_pC_per_N": 4.4, "largest_shear_d_pC_per_N": 8.5, "size_of_hydrostatic_d_pC_per_N": 3.0, "largest_longitudinal_g_mV_m_per_N": 104, "largest_thickness_coupling_k2_percent": 0.3, "largest_shear_thickness_coupling_k2_percent": 1.9, "largest_clamped_film_e31f_C_per_m2": 0.2, "largest_harvesting_figure_GPa": 1.0, "e_C_per_m2": {"e15": -0.06, "e24": -0.03, "e31": -0.12, "e32": -0.18, "e33": 0.06}, "d_pC_per_N": {"d15": -3.8, "d24": -2.0, "d31": -1.2, "d32": -6.2, "d33": 4.4}, "elastic_constants_GPa": {"C11": 70.5, "C12": 18.2, "C13": 18.0, "C22": 41.0, "C23": 22.3, "C33": 50.0, "C44": 14.3, "C55": 15.9, "C66": 18.1}}, "structure": {"cell": {"a": 11.033, "b": 5.048, "c": 5.154}, "sites": [["Li", "4a", 0.0796, 0.0141, 0], ["H", "4a", 0.1282, 0.5762, 0.396], ["H", "4a", 0.1599, 0.5013, 0.8632], ["P", "4a", 0.1537, 0.32, 0.4836], ["O", "4a", 0.0693, 0.1218, 0.3614], ["O", "4a", 0.1229, 0.3337, 0.7852], ["O", "4a", 0.2124, 0.771, 0.9414]], "relaxed_in": "r²SCAN", "starting_structure": "a calculated one from the Materials Project"}, "ground_state": {"method": "r²SCAN", "program": "dft", "energy_above_hull_meV_per_atom": 2, "magnetic_order": "none"}, "notes_on_the_results": {"notes": ["The longitudinal e is largest in size along (x, y, z) = (0.86, 0.00, 0.52), at −0.08 C/m². Of that, +0.07 comes from the electrons with the atoms held, and −0.15 from the atoms' shifts, to which the vibration at 1163 cm⁻¹ (55% O and 44% P, by kinetic energy) gives −0.17.", "A plate's most nearly longitudinal thickness vibration has a coupling k² of up to 0.3%, with the plate's normal along (x, y, z) = (0.81, 0.00, 0.58). Along it, the static permittivity with the cell held is 4.4, and the stiffness against stretching is 59 GPa. A shear thickness vibration's k² is up to 1.9%, with the normal along (x, y, z) = (0.00, 0.57, 0.82). Its motion is along (x, y, z) = (0.00, 0.84, −0.55), with an e of 0.10 C/m² in size and a stiffness at zero field of 11.9 GPa. The static permittivity along that normal is 4.8.", "In a film that its substrate holds in the plane, the transverse coefficient e₃₁,f, which is the charge on its faces for a stretch in the plane, is up to 0.20 C/m² in size, with the film's normal along c. With that normal, e₃₁,f is −0.20 C/m² for a stretch along (x, y, z) = (0.00, 1.00, 0.00), against −0.14 for one across that. Of the −0.20, +0.23 comes from the electrons with the atoms held, and −0.43 from the atoms' shifts, to which the vibration at 885 cm⁻¹ (70% O and 27% P, by kinetic energy) gives −0.28. The harvesting figure e₃₁,f²/ε is up to 1.0 GPa, with the normal along c, where the film's relative permittivity is 4.6.", "In size, the largest longitudinal d is 4.4 pC/N, along c. The largest voltage coefficient g of a plate with electrodes on its faces, which is d over the free crystal's permittivity, both along its normal, is 104 mV m/N, along c. The largest shear coefficient of any cut is 8.5 pC/N in size, with the field along (x, y, z) = (0.00, 0.56, 0.83), and the shear in a plane that contains the field. The hydrostatic coefficient, which is the polarisation that an equal pressure on all sides gives, is 3.0 pC/N in size. For a field along the polar axis, in whichever sense gives the larger result, the least of the three principal strain coefficients is −4.4 pC/N."]}, "run_times": {"this_property": ["r²SCAN DFPT Γ-point phonons, permittivity and Born charges with their ground state (28 atoms, 32 k-points, further k-points of its own for the field's response): 38 s on 16 vCPUs (AMD EPYC).", "r²SCAN single point with Berry-phase polarisation (28 atoms, 75 k-points): 18 s on 4 vCPUs (AMD EPYC).", "r²SCAN single point with Berry-phase polarisation, 6 runs (28 atoms, 75 k-points): 7 to 11 s each on 16 vCPUs (AMD EPYC), summing to 48 s.", "Together these used 24 vCPU-minutes."]}}